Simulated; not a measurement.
{"formula": "Ti3In", "space_group": "P6_3/mmc", "property": "phonon spectrum", "method": {"name": "harmonic phonons by finite displacements in r²SCAN", "program": "The DFT code for the forces and phonopy 4.13 for the interpolation, with our own scripts for the force constants and sums", "known_error": "In our tests on crystals that r²SCAN makes metals without moments, the entropy at 298 K was typically 2% from the measured one and at worst 13% too low (13 crystals), the highest optical frequency at Γ, without any longitudinal shift, typically 4% and at worst 14% (14), and the zone's boundary wasn't tested."}, "notes": ["The force constants are from frozen waves at 4 distinct wavevectors, on a superlattice that is at least 9 Å across.", "The electrons are smeared by 0.15 eV, which weakens any anomaly that comes from the Fermi surface.", "On a superlattice under 10 Å across the displacements may be off by 5% or more, since it has few of the long waves on which they rest.", "The sums over the modes are given whether or not the crystal survives to each temperature, and leave out anharmonicity, thermal expansion and the electrons' part.", "The k-points can move a metal's low modes far: in our tests a denser mesh raised one by half in one metal, and made a large imaginary one real in another.", "An instability that the Fermi surface causes between the calculated wavevectors could be missed, as could a weak one to a uniform strain.", "The Debye temperature is that of a Debye spectrum with the same mean frequency, and can lie far from the usual one, which rests on the sound waves.", "The dispersion's lines are in the reciprocal axes of the conventional cell, and run from Γ up to the wave that doubles the primitive cell. A point with * is interpolated, which is least sure for the lowest branches, and can make a real mode imaginary. On a superlattice under 10 Å across, a low mode with * can be off by half or more, as one was in our test of HfVGe.", "The remaining notes are on the crystal's structure and ground state.", "A real form can lie above another if it is made at high pressure or temperature. DFT can also misrank two forms, as r²SCAN puts rutile above anatase, and hcp Co above bcc."], "caution": "The crystal's structure or ground state is in some doubt; see the notes after the results.", "structure": {"cell": {"a": 5.9, "c": 4.771}, "sites": [["Ti", "6h", 0.8345, 0.669, 0.25], ["In", "2c", "1/3", "2/3", 0.25]], "relaxed_in": "r²SCAN", "starting_structure": "a calculated one from the Materials Project"}, "values": {"has_imaginary_modes": false, "highest_frequency_cm-1": 271, "optical_frequencies_at_gamma_cm-1": [90, 90, 116, 142, 142, 159, 159, 183, 183, 191, 196, 213, 213, 213, 228, 228, 236, 246, 252, 252, 270], "frequencies_at_zone_boundary_cm-1": {"M": [62, 81, 90, 106, 141, 145, 156, 168, 174, 175, 176, 183, 196, 198, 202, 207, 218, 221, 221, 226, 229, 242, 246, 257], "A": [95, 95, 95, 95, 136, 136, 152, 152, 152, 152, 202, 202, 212, 212, 212, 212, 214, 214, 247, 247, 251, 251, 251, 251], "L": [105, 105, 116, 116, 136, 136, 144, 144, 166, 166, 176, 176, 202, 202, 221, 221, 223, 223, 235, 235, 245, 245, 270, 270]}, "dispersion_cm-1": {"(ζ, 0, 0)": {"ζ = 0": [0, 0, 0, 90, 90, 116, 142, 142, 159, 159, 183, 183, 191, 196, 213, 213, 213, 228, 228, 236, 246, 252, 252, 270], "ζ = 1/8*": [21, 24, 46, 92, 98, 116, 145, 150, 158, 161, 182, 182, 191, 196, 214, 214, 216, 226, 228, 236, 247, 248, 251, 266], "ζ = 1/4*": [41, 48, 90, 95, 113, 115, 153, 156, 167, 167, 179, 179, 190, 197, 217, 217, 219, 220, 225, 233, 239, 244, 253, 258], "ζ = 3/8*": [56, 68, 95, 109, 127, 133, 156, 162, 172, 175, 177, 184, 191, 196, 208, 215, 220, 220, 225, 225, 231, 242, 249, 256], "ζ = 1/2": [62, 81, 90, 106, 141, 145, 156, 168, 174, 175, 176, 183, 196, 198, 202, 207, 218, 221, 221, 226, 229, 242, 246, 257]}, "(ζ, ζ, 0)": {"ζ = 0": [0, 0, 0, 90, 90, 116, 142, 142, 159, 159, 183, 183, 191, 196, 213, 213, 213, 228, 228, 236, 246, 252, 252, 270], "ζ = 1/6*": [47, 60, 98, 99, 111, 119, 155, 156, 170, 174, 178, 178, 190, 196, 217, 217, 219, 222, 223, 232, 233, 244, 253, 255], "ζ = 1/4*": [68, 90, 102, 108, 127, 128, 153, 165, 173, 176, 179, 188, 193, 194, 207, 212, 221, 222, 224, 226, 228, 240, 246, 254], "ζ = 1/3*": [87, 87, 114, 114, 120, 133, 153, 165, 165, 186, 186, 187, 187, 200, 204, 204, 222, 222, 227, 227, 228, 232, 245, 254], "ζ = 1/2": [62, 81, 90, 106, 141, 145, 156, 168, 174, 175, 176, 183, 196, 198, 202, 207, 218, 221, 221, 226, 229, 242, 246, 257]}, "(0, 0, ζ)": {"ζ = 0": [0, 0, 0, 90, 90, 116, 142, 142, 159, 159, 183, 183, 191, 196, 213, 213, 213, 228, 228, 236, 246, 252, 252, 270], "ζ = 1/8*": [28, 28, 55, 93, 93, 120, 141, 141, 167, 167, 185, 185, 192, 193, 213, 214, 214, 232, 232, 238, 246, 249, 249, 265], "ζ = 1/4*": [55, 55, 99, 99, 102, 127, 139, 139, 171, 171, 188, 194, 199, 199, 213, 214, 214, 242, 242, 242, 242, 243, 247, 251], "ζ = 3/8*": [78, 78, 103, 103, 129, 133, 141, 141, 165, 165, 191, 200, 211, 211, 211, 212, 212, 232, 243, 243, 246, 247, 251, 251], "ζ = 1/2": [95, 95, 95, 95, 136, 136, 152, 152, 152, 152, 202, 202, 212, 212, 212, 212, 214, 214, 247, 247, 251, 251, 251, 251]}}, "density_of_states": {"bin_width_cm-1": 20, "percent_of_modes": [0, 0, 1, 2, 4, 11, 7, 6, 13, 11, 13, 16, 14, 2]}, "mean_frequency_cm-1": 182, "mean_frequency_by_element_cm-1": {"Ti": 197, "In": 140}, "debye_temperature_of_the_mean_frequency_K": 350, "widest_gap_cm-1": 0, "zero_point_energy_meV_per_atom": 33.9, "vibrational_free_energy_meV_per_atom": {"50 K": 34, "100 K": 31, "200 K": 15, "298 K": -12, "600 K": -136, "1000 K": -360}, "vibrational_entropy_J_per_K_mol_atoms": {"50 K": 1.9, "100 K": 8.6, "200 K": 21.4, "298 K": 30.4, "600 K": 47.2, "1000 K": 59.8}, "isochoric_heat_capacity_J_per_K_mol_atoms": {"50 K": 5.1, "100 K": 14.5, "200 K": 21.5, "298 K": 23.3, "600 K": 24.5, "1000 K": 24.8}, "isochoric_specific_heat_at_298_K_J_per_g_K": 0.36, "mean_on_site_force_constant_N_per_m": {"Ti": 115, "In": 148}, "rms_displacement_along_one_axis_at_298_K_Å": {"Ti": 0.078, "In": 0.071}, "rms_displacement_along_one_axis_at_0_K_Å": {"Ti": 0.044, "In": 0.035}, "rms_displacement_by_axis_at_298_K_Å": {"Ti": {"c": 0.075, "perpendicular to c": 0.079}, "In": {"c": 0.074, "perpendicular to c": 0.07}}}, "ground_state": {"method": "r²SCAN", "program": "dft", "energy_above_hull_meV_per_atom": 20, "magnetic_order": "none"}, "notes_on_the_results": {"notes": ["The zone's boundary is listed only where a wave doubles the cell. The softest mode there has 51% of its kinetic energy on In and 49% on Ti, and moves the atoms mostly along c.", "The spectrum has no gap wider than 6 cm⁻¹.", "The remaining notes are on the crystal's structure and ground state.", "The crystal lies 20 meV per atom above another structure of this formula, one from the Materials Project in space group I4/mmm."]}, "run_times": {"this_property": ["r²SCAN single point (8 atoms, 1,200 k-points): 10 s on 4 vCPUs (AMD EPYC).", "r²SCAN single point, 14 runs: from 35 s (8 atoms, 1,200 k-points) to 4.6 min (16 atoms, 600 k-points) on 16 vCPUs, summing to 31 min.", "phonopy, phonon spectrum and thermal properties from given force constants (8 atoms): 1 s on 4 vCPUs (Intel Xeon).", "phonopy, phonon density of states from given force constants (8 atoms): 1 s on 4 vCPUs (Intel Xeon).", "phonopy, phonon dispersion from given force constants (8 atoms): 1 s on 4 vCPUs (Intel Xeon).", "Together these used 8.2 vCPU-hours."]}}